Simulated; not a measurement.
{"formula": "RbKMoS4", "space_group": "P2_1/m", "property": "spin–orbit splittings at the band edges", "method": {"name": "r²SCAN with spin–orbit coupling", "program": "dft", "known_error": "In our tests on 11 semiconductors with no atom heavier than tellurium, r²SCAN's split-off energies were typically 5% under the measured ones (in Carrier and Wei, arXiv:cond-mat/0403409), while its gaps are usually too narrow, and its spin splittings have had only one test against measurement (Sakano et al., arXiv:1205.3005)."}, "notes": ["The bands, and so the gap, were made self-consistent with spin–orbit coupling, with no atom moved.", "The crystal has an inversion, which with time reversal keeps every level twofold, so no band's spins are split.", "Coordinates of k are in the reciprocal axes of the conventional cell.", "The remaining notes are on the crystal's structure and ground state.", "The gap in r²SCAN+rVV10 is typically 20 to 30% too narrow, by our tests."], "values": {"r²SCAN_gap_without_the_coupling_eV": 1.8, "r²SCAN_gap_with_the_coupling_eV": 1.8, "valence_top_at": "zone-boundary point k = (0.5, 0, 0)", "conduction_bottom_at": "near k = (0.17, 0, −0.25)", "valence_spin_splitting_meV": 0, "valence_spin_splitting_coefficient_α_eV_Å": 0, "conduction_spin_splitting_meV": 0, "conduction_spin_splitting_coefficient_α_eV_Å": 0}, "structure": {"cell": {"a": 6.455, "b": 6.859, "c": 9.632, "beta": 111.12}, "sites": [["Rb", "2e", 0.1266, 0.25, 0.3905], ["K", "2e", 0.2993, 0.25, 0.9889], ["Mo", "2e", 0.6661, 0.25, 0.7746], ["S", "2e", 0.8235, 0.25, 0.0197], ["S", "2e", 0.9167, 0.25, 0.6706], ["S", "4f", 0.4544, 0.5059, 0.7038]], "relaxed_in": "r²SCAN+rVV10", "starting_structure": "a calculated one from the Alexandria database"}, "ground_state": {"method": "r²SCAN+rVV10", "program": "dft", "energy_above_hull_meV_per_atom": 1, "magnetic_order": "none"}, "notes_on_the_results": {"notes": ["Without the coupling, neither edge is a threefold level that lies clear of the other bands, so no split-off energy is given."]}, "run_times": {"this_property": ["r²SCAN single point, 2 runs (14 atoms): 9 s (24 k-points) and 20 s (96 k-points) on 4 vCPUs (Intel Xeon).", "r²SCAN single point with band energies, 3 runs (14 atoms, 24 k-points): from 5 s (bands at 40 k-points) to 9 s (bands at 84 k-points) on 16 vCPUs (AMD EPYC), summing to 20 s.", "r²SCAN single point with band energies (14 atoms, 24 k-points, bands at 10 k-points): 18 s on 4 vCPUs (Intel Xeon).", "r²SCAN+SOC single point with band energies (14 atoms, 24 k-points, with a search for the band edges over many further k-points): 10 s on 16 vCPUs (AMD EPYC).", "Together these used 11 vCPU-minutes."]}}